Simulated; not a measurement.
{"formula": "Ba8Sb4H2O", "space_group": "I4/mmm", "property": "effective masses", "method": {"name": "r²SCAN+rVV10 without spin–orbit coupling or phonons, as the bare bands' conductivity masses, averaged over each edge's carriers at 300 K", "program": "The DFT code and BoltzTraP2 26.3.1", "known_error": "In our tests against HSE06 with spin–orbit coupling, r²SCAN's mean masses were 8% off for the electrons of 12 semiconductors and 13% off for the holes of nine, which were mostly too light."}, "notes": ["A carrier's mass is the harmonic mean over directions.", "The distance to the next band is the least at one k-point, among the states within 0.1 eV of the edge.", "Spin–orbit coupling on its heavy atoms can change the masses markedly.", "Coordinates of k are in the reciprocal axes of the conventional cell.", "The remaining notes are on the crystal's structure and ground state.", "Without spin–orbit coupling, a narrow gap in r²SCAN+rVV10 of a compound of Sb, Te, Hg or Tl can be too wide as well as too narrow.", "With spin–orbit coupling a gap in r²SCAN+rVV10 is usually too narrow, so it needn't be nearer the real one than the gap without."], "values": {"electron_mass_mₑ": 0.28, "electron_masses_by_direction_mₑ": {"in the ab plane": 0.19, "along c": 1.8}, "electron_density_of_states_mass_mₑ": 0.34, "effective_density_of_conduction_states_at_300_K_per_cm3": 4.9e+18, "conduction_bottom_at": "zone-boundary point k = (0, 0, 1)", "distance_to_the_next_conduction_band_eV": 0.12, "hole_mass_mₑ": 0.46, "hole_masses_by_direction_mₑ": {"in the ab plane": 0.31, "along c": 8.7}, "hole_density_of_states_mass_mₑ": 1.1, "effective_density_of_valence_states_at_300_K_per_cm3": 2.8e+19, "valence_top_at": "zone-boundary point k = (0, 0, 1)", "distance_to_the_next_valence_band_eV": 0.0}, "structure": {"cell": {"a": 5.182, "c": 37.761}, "sites": [["Ba", "4c", 0, 0.5, 0], ["Ba", "4d", 0, 0.5, 0.25], ["Ba", "4e", 0, 0, 0.0846], ["Ba", "4e", 0, 0, 0.3407], ["Sb", "4e", 0, 0, 0.1798], ["Sb", "4e", 0, 0, 0.433], ["O", "2a", 0, 0, 0], ["H", "4e", 0, 0, 0.2711]], "relaxed_in": "r²SCAN+rVV10", "starting_structure": "a calculated one from the Materials Project"}, "ground_state": {"method": "r²SCAN+rVV10", "program": "dft", "energy_above_hull_meV_per_atom": 6, "magnetic_order": "none"}, "notes_on_the_results": {"notes": ["Two bands meet at the valence top."]}, "run_times": {"this_property": ["r²SCAN+rVV10 single point with band energies, 6 runs (15 atoms, 49 k-points): from 11 s (bands at 21 k-points) to 41 s (bands at 320 k-points) on 16 vCPUs (AMD EPYC), summing to 2.4 min.", "BoltzTraP2, band interpolation and Boltzmann transport (15 atoms, 9 bands, 255 irreducible k-points): 7 s on 4 vCPUs (AMD EPYC).", "Together these used 39 vCPU-minutes."]}}